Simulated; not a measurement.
{"formula": "CrBON", "space_group": "Pmc2_1", "property": "orbital make-up of the electronic states", "method": {"name": "r²SCAN, with Löwdin's projections of the states", "program": "our DFT code", "known_error": "In our tests on 61 crystals, our DFT code and VASP agreed within 0.05 eV on a centre and 1 point on a share nine times in ten, but another choice of orbitals often changes a share by 10 to 60% of itself, and typically moves a centre by 0.1 eV, or by 0.3 for an early metal's d and 0.7 for a metal's p."}, "notes": ["Our DFT code projects the states on free atoms' orbitals, made orthogonal by Löwdin's method, and our own script averages over energy, so counts and shares are approximate.", "A shell's centre is the mean energy of the middle 80% of its filled states, over all its element's atoms, and its marks are the means around their 10% and 90% points. Its count includes its share of the bonds, so a formally empty shell has one too.", "What a shell has below the lowest energy that is counted, as in the 2s bands of N, O and F, is left out, so its count can be short.", "Energies are from the valence-band top, and states are counted down to −12 eV. A shell may have gaps between its marks, so its centre is a mean and needn't be a level. Weight in a distant band can pull a mark far out, and the centre too.", "The shares of the highest filled and the lowest empty state are means over any states that are degenerate with them. Those within 0.3 eV can differ, since a flatter band nearby can outweigh that state.", "The rest of the states lies in shells that aren't named, such as most elements' outer s, or in no orbital, as between the atoms. Most metals' empty p shells aren't projected on, so their neighbours' counts and shares take in part of that weight.", "The remaining notes are on the crystal's structure and ground state.", "r²SCAN can choose the wrong magnetic order, or give one to a crystal that really has none."], "caution": "The crystal's structure or ground state is in some doubt; see the notes after the results.", "values": {"filled_shells": {"Cr 3d": {"electrons_per_atom": 4.6, "centre_eV": -2.22, "lower_mark_eV": -5.9, "upper_mark_eV": -0.6}, "B 2p": {"electrons_per_atom": 1.2, "centre_eV": -7.32, "lower_mark_eV": -9.8, "upper_mark_eV": -3.8}, "O 2p": {"electrons_per_atom": 4.9, "centre_eV": -6.51, "lower_mark_eV": -9.7, "upper_mark_eV": -3.1}, "N 2p": {"electrons_per_atom": 4.2, "centre_eV": -5.21, "lower_mark_eV": -9.1, "upper_mark_eV": -2.4}}, "shares_within_0.3_eV_of_the_valence_band_top_percent": {"Cr 3d": 68, "O 2p": 18, "N 2p": 5, "B 2p": 1, "the rest": 7}, "shares_within_0.3_eV_of_the_conduction_band_bottom_percent": {"Cr 3d": 75, "N 2p": 9, "O 2p": 5, "B 2p": 2, "the rest": 9}, "shares_of_the_highest_filled_state_percent": {"Cr 3d": 68, "O 2p": 19, "N 2p": 6, "B 2p": 1, "the rest": 6}, "shares_of_the_lowest_empty_state_percent": {"Cr 3d": 74, "N 2p": 7, "B 2p": 3, "O 2p": 3, "the rest": 13}}, "structure": {"cell": {"a": 2.653, "b": 5.465, "c": 4.601}, "sites": [["Cr", "2a", 0, 0.1144, 0], ["B", "2b", 0.5, 0.3907, 0.4247], ["O", "2a", 0, 0.255, 0.5251], ["N", "2b", 0.5, 0.3708, 0.0893]], "relaxed_in": "r²SCAN", "starting_structure": "a calculated one from the Open Quantum Materials Database"}, "ground_state": {"method": "r²SCAN", "program": "our DFT code", "energy_above_hull_meV_per_atom": 549, "magnetic_order": "antiferromagnetic"}, "notes_on_the_results": {"notes": ["The remaining notes are on the crystal's structure and ground state.", "Another structure of this formula, one from OQMD in space group Pmc2_1 too but with its atoms arranged differently, lies 227 meV per atom below the crystal.", "Without a U, the gap in r²SCAN of a compound with moments on an open d shell can be several times too narrow."]}, "run_times": {"this_property": ["Our DFT code, r²SCAN single point with density of states (16 atoms, 231 k-points, 1,260-point k-mesh for the density of states, spin-polarised): 31 s on 16 vCPUs (AMD EPYC)."]}}